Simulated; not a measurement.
{"formula": "Sc4GeAs3", "space_group": "Pm-3m", "property": "plasma frequency and Fermi velocity", "method": {"name": "r²SCAN", "program": "The DFT code and BoltzTraP2 26.3.1", "known_error": "In our tests on 28 metals, its plasma frequencies missed the measured ones by 13% in the median and were mostly too high, most of all in the magnets Fe and FeSn, at 1.7 and 2.6 times the measured."}, "notes": ["BoltzTraP2 interpolated the bands from 60 irreducible k-points. The sums over the Fermi surface are at 300 K, without spin–orbit coupling. The plasma frequency is Drude's, unscreened. All electrons are taken to have one mean free path λ, which isn't calculated. Correlations that make electrons heavier are left out."], "values": {"plasma_frequency_eV": 3.57, "rms_fermi_velocity_1e5_m_per_s": 6.35, "resistivity_times_mean_free_path_1e-16_ohm_m2": 25.1}, "structure": {"cell": {"a": 5.486}, "sites": [["Sc", "1a", 0, 0, 0], ["Sc", "3c", 0, 0.5, 0.5], ["Ge", "1b", 0.5, 0.5, 0.5], ["As", "3d", 0.5, 0, 0]], "relaxed_in": "r²SCAN", "starting_structure": "a calculated one from the Alexandria database"}, "ground_state": {"method": "r²SCAN", "program": "dft", "energy_above_hull_meV_per_atom": 72, "magnetic_order": "none"}, "notes_on_the_results": {"notes": ["On their own k-mesh, these sums have 0.25 states per eV and atom at the Fermi level."]}, "run_times": {"this_property": ["r²SCAN single point with band energies, 2 runs (8 atoms, 256 k-points): 9 s (bands at 28 k-points) and 12 s (bands at 60 k-points) on 4 vCPUs (AMD EPYC).", "r²SCAN single point with band energies (8 atoms, 256 k-points, bands at 320 k-points): 14 s on 16 vCPUs (AMD EPYC).", "BoltzTraP2, band interpolation and Boltzmann transport, 2 runs (8 atoms, 6 bands): 5 s (60 irreducible k-points) and 6 s (28 irreducible k-points) on 4 vCPUs (AMD EPYC).", "Together these used 5.9 vCPU-minutes."]}}